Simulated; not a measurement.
{"property": "binding energies and charge levels of a defect pair", "host": "wurtzite GaN", "formula": "GaN", "space_group": "P6_3mc", "defect": "Cd on a site of Ga next to Si on a site of Ga", "symbol": "Cd_Ga–Si_Ga", "method": "The defects' values and the gaps are calculated by DFT, and not measured. The main ones are the hybrid HSE06's, with r²SCAN's beside them where those were obtained. The program is the DFT code, a plane-wave PAW code, at 420 eV, with one mean-value k-point in each supercell. In every functional the cell is held at r²SCAN's lattice, and the host's sites and the distances between them are r²SCAN's. At each charge r²SCAN relaxed many starts in the small cell (sites, bonds made or broken, spins and random moves), and the best of those in the main cell. HSE06 then relaxed the best few at the charges that might be stable, with further starts where a carrier might settle on one atom. Charged cells have Kumagai and Oba's correction (Phys. Rev. B 89, 195205), by our own code, with the static permittivity. Band edges are the perfect crystal's in the same functional, a hybrid's from a coarse mesh plus r²SCAN's change to a fine one, and they aren't shifted to the measured gap. As a check of the size, r²SCAN's lowest structures were relaxed again in the large cell. There is no spin–orbit coupling, dispersion term or vibrational energy. Each run's spin is collinear and fixed. Open shells with no net spin were tried only on dangling bonds in a covalent crystal, or where some moments had turned over by themselves. Holes on separate anions were mostly tried only with parallel spins, so their net spin is undecided.", "known_error": "Against 60 measured levels of pairs, most of them in Si and none a deep one in an oxide, this method's HSE06 missed by 0.09 eV on average and by at most 0.42, so close levels or spins may be in the wrong order, and 14 of the 60 came out metastable or at or beyond a band's edge. Against 18 measured binding energies HSE06 missed by 0.21 eV on average and by at most 0.74, nearly always binding too strongly. Other functionals' values weren't checked against measurements. Levels in wide-gap oxides and nitrides are probably less sure, since they move with the share of exact exchange. The large cell moved about 95% of r²SCAN's levels and bindings by 0.09 eV or less, though it tends to move a layered host's further. Searching 61 defects again, with three times the random moves, found a lower state in HSE06 for 5 of them, by 0.2 to 0.5 eV, and at 7 of 183 stable charges.", "definitions": "The two parts are nearest neighbours of their kinds of site, and an interstitial lies beside its partner or on an atom beside it. A binding energy is the separate parts' energy less the pair's, so it's positive where they attract. At a fixed charge the parts share it in the cheapest way that their counted states allow, which may leave a hole (h⁺) or an electron (e⁻) to the crystal. At a given Fermi level each has its own stable charge, and electrons come and go at that level. A neutral defect is the lowest of its neutral state and its charged ones with their carriers given to the crystal, at the band's edge or self-trapped. Each charge has the lowest sites, shape and spin that were found for it, so a level may join states on unlike sites. Levels are thermodynamic. Stable charges, structures and unlabelled values are HSE06's. A level at or just beyond an edge is of a localised state, and may lie inside the real gap, above all where HSE06's is too narrow. Another functional's values are for the same charges, from its own valence band, and may lie outside its own gap. They're left out where no such state was obtained in it, or its lowest isn't counted. A state isn't counted if a carrier has over 30% of its weight spread on the far half of the atoms, so shallow, hydrogen-like levels are missing, and such a donor or acceptor shows as charged across the gap. Nor is one in which the host breaks down at an extreme charge, by joining its anions with more holes than the parts bring or by further atoms leaving their sites, though most that have a milder charge's shape do count, as do most pairs with v_O at +2. Such states weren't searched in full. A state's energy is its cell's less the perfect cell's, with its electrons exchanged at the valence band's top and no reservoir for its atoms. Its nearest atoms are in Å from its middle. An atom's moment is the spin in its share of the cell, which can be a neighbour's dangling bond's. A small v is a vacancy.", "notes_with_values_in_HSE06_unless_they_name_another_method": [], "band_gap_eV": {"HSE06": 3.2, "r2SCAN": 2.35}, "binding_energies": {"at_fixed_charge": [{"reaction": "Cd_Ga(0) + Si_Ga(+1) → Cd_Ga–Si_Ga(+1)", "binding_eV": {"HSE06": 0.25, "r2SCAN": 0.26, "r2SCAN_in_the_large_cell": 0.28}}, {"reaction": "Cd_Ga(-1) + Si_Ga(+1) → Cd_Ga–Si_Ga(0)", "binding_eV": {"HSE06": 0.62, "r2SCAN": 0.62, "r2SCAN_in_the_large_cell": 0.59}}], "by_fermi_level_in_HSE06": [{"fermi_level": "the valence band's top", "reaction": "Cd_Ga(0) + Si_Ga(+1) → Cd_Ga–Si_Ga(+1)", "binding_eV": {"HSE06": 0.25}}, {"fermi_level": "mid-gap", "reaction": "Cd_Ga(-1) + Si_Ga(+1) → Cd_Ga–Si_Ga(0)", "binding_eV": {"HSE06": 0.62}}, {"fermi_level": "the conduction band's bottom", "reaction": "Cd_Ga(-1) + Si_Ga(+1) → Cd_Ga–Si_Ga(0)", "binding_eV": {"HSE06": 0.62}}], "between_neutral_defects_in_HSE06": {"binding_eV": {"HSE06": 3.35}, "with_their_carriers_in_the_crystal": ["Si_Ga(+1)"]}, "further_apart_in_r2SCAN": {"charge": 0, "about": "Some pairings beyond nearest neighbours, on the nearest pair's kinds of site, each relaxed once at its spin, with no search. A negative energy means that it's bound more strongly.", "pairings": [{"sites_apart_Å": 4.5, "energy_above_the_nearest_pair_eV": {"r2SCAN": 0.29}}, {"sites_apart_Å": 4.5, "energy_above_the_nearest_pair_eV": {"r2SCAN": 0.3}}, {"sites_apart_Å": 4.5, "energy_above_the_nearest_pair_eV": {"r2SCAN": 0.31}}, {"sites_apart_Å": 4.5, "energy_above_the_nearest_pair_eV": {"r2SCAN": 0.32}}]}}, "stable_charges_in_HSE06": [1, 0], "charge_transition_levels": [{"transition": "(+1/0)", "above_valence_band_eV": {"HSE06": 0.1, "r2SCAN": -0.12, "r2SCAN_in_the_large_cell": -0.08}, "below_conduction_band_in_HSE06_eV": 3.1}], "parts_alone": {"Cd_Ga": {"stable_charges_in_HSE06": [0, -1], "charge_transition_levels": [{"transition": "(0/-1)", "above_valence_band_eV": {"HSE06": 0.47, "r2SCAN": 0.24, "r2SCAN_in_the_large_cell": 0.23}, "below_conduction_band_in_HSE06_eV": 2.73}]}, "Si_Ga": {"stable_charges_in_HSE06": [1], "charge_transition_levels": []}}, "states": [{"method": "HSE06", "charge": 2, "stable_for_fermi_levels_eV": null, "net_spin_μB": 2, "structure": "One Cd lies on a 4-fold site of Ga, with 4 N at 2.14 to 2.22 Å. One Si lies on a 4-fold site of Ga, with 4 N at 1.74 to 1.80 Å. Those two atoms are 3.20 Å apart. Its largest moments, in μB, are 0.51 on N, 0.49 on N and 0.34 on N.", "energy_eV": {"HSE06": -1326.252}, "of_which_Kumagai_Oba_correction_eV": 0.71}, {"method": "HSE06", "charge": 1, "stable_for_fermi_levels_eV": [0.0, 0.1], "net_spin_μB": 1, "structure": "One Cd lies on a 4-fold site of Ga, with 4 N at 2.13 to 2.28 Å. One Si lies on a 4-fold site of Ga, with 4 N at 1.74 to 1.80 Å. Those two atoms are 3.22 Å apart. Its largest moments, in μB, are 0.59 on N.", "energy_eV": {"HSE06": -1326.572}, "of_which_Kumagai_Oba_correction_eV": 0.208, "nearest_atoms": ["Cd 0.81 1.39 -0.03", "Si -0.81 -1.39 0.03", "N -0.94 0.22 -0.59", "N -2.25 -2.26 -0.54", "N 0.68 -2.20 -0.54", "N -0.78 -1.37 1.83", "N 0.82 3.43 -0.63", "N 2.59 0.38 -0.63", "N 0.83 1.40 2.25"]}, {"method": "HSE06", "charge": 0, "stable_for_fermi_levels_eV": [0.1, 3.2], "net_spin_μB": 0, "structure": "One Cd lies on a 4-fold site of Ga, with 4 N at 2.16 to 2.22 Å. One Si lies on a 4-fold site of Ga, with 4 N at 1.73 to 1.80 Å. Those two atoms are 3.22 Å apart.", "energy_eV": {"HSE06": -1326.471}, "of_which_Kumagai_Oba_correction_eV": 0, "nearest_atoms": ["Cd 0.81 1.39 0.01", "Si -0.81 -1.39 -0.01", "N -0.95 0.21 -0.65", "N -2.26 -2.27 -0.57", "N 0.67 -2.21 -0.58", "N -0.78 -1.37 1.79", "N 0.82 3.43 -0.71", "N 2.59 0.37 -0.70", "N 0.82 1.38 2.18"]}], "search": {"charges_tried": [-2, -1, 0, 1, 2, 3, 4], "r2SCAN_relaxations_in_the_small_cell": 297, "r2SCAN_relaxations_in_the_main_cell": 13, "HSE06_relaxations": 8}, "host_crystal": {"lattice": "relaxed in r²SCAN", "primitive_cell_Å": ["3.1830 0.0000 0.0000", "-1.5915 2.7566 0.0000", "0.0000 0.0000 5.1833"], "atoms_Å": ["Ga 0.0000 1.8377 0.0001", "Ga 1.5915 0.9189 2.5917", "N 0.0000 1.8377 1.9530", "N 1.5915 0.9189 4.5447"], "static_permittivity_in_r2SCAN_xx_yy_zz": [9.6, 9.6, 10.6], "supercells": {"small": {"atoms": 72, "nearest_image_Å": 9.9}, "main": {"atoms": 156, "nearest_image_Å": 12.6, "matrix": [[3, -1, 1], [-2, -3, 2], [1, -2, -2]], "k_point": [0.23, 0.27, 0.25]}, "large": {"atoms": 312, "nearest_image_Å": 16.4}}}, "run_times": ["search of many r²SCAN relaxations, four at a time, in the small cell, 11 runs (72 atoms): 528 to 909 s each on 16 vCPUs (AMD EPYC).", "r²SCAN relaxation, in the main cell, 18 runs: 49 to 195 s each on 8 vCPUs (AMD EPYC).", "HSE06 band edges, in the primitive cell (4 atoms): 11 s on 32 vCPUs (AMD EPYC).", "r²SCAN band edges, in the primitive cell, 2 runs (4 atoms): 6 to 9 s each on 32 vCPUs (AMD EPYC).", "HSE06 relaxation, in the main cell, 9 runs: 6 to 17 s each on one H100.", "r²SCAN relaxation, in the large cell: 58 s on 32 vCPUs (AMD EPYC).", "r²SCAN relaxation, in the large cell, 2 runs: 6 to 11 s each on one H100."]}